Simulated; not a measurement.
{"formula": "CsLa2CuTeS3", "space_group": "Cmcm", "property": "orbital make-up of the electronic states", "method": {"name": "r²SCAN+rVV10, with Löwdin's projections of the states", "program": "our DFT code", "known_error": "In our tests on 61 crystals, our DFT code and VASP agreed within 0.05 eV on a centre and 1 point on a share nine times in ten, but another choice of orbitals often changes a share by 10 to 60% of itself, and typically moves a centre by 0.1 eV, or by 0.3 for an early metal's d and 0.7 for a metal's p."}, "notes": ["Our DFT code projects the states on free atoms' orbitals, made orthogonal by Löwdin's method, and our own script averages over energy, so counts and shares are approximate.", "A shell's centre is the mean energy of the middle 80% of its filled states, over all its element's atoms, and its marks are the means around their 10% and 90% points. Its count includes its share of the bonds, so a formally empty shell has one too.", "Energies are from the valence-band top, and states are counted down to −12 eV, or −17 for Cs 5p, La 5d, Te 5s, Te 5p and S 3p. A shell may have gaps between its marks, so its centre is a mean and needn't be a level. Weight in a distant band can pull a mark far out, and the centre too.", "The shares of the highest filled and the lowest empty state are means over any states that are degenerate with them. Those within 0.3 eV can differ, since a flatter band nearby can outweigh that state.", "The rest of the states lies in shells that aren't named, such as most elements' outer s, or in no orbital, as between the atoms. Most metals' empty p shells aren't projected on, so their neighbours' counts and shares take in part of that weight.", "The empty d shell of Cs isn't projected on, so the other atoms' shares take in part of that weight.", "The d shell of La is wide enough to take in part of the neighbours' states, so its weight in the filled states can be too high.", "The f shell of La is empty in the free atom, so its count is mixed in from other states, and its weight in the filled states depends much on the projection.", "r²SCAN puts the empty f levels of La too low, so their share of the lowest empty states can be too high.", "These states are calculated without spin–orbit coupling, which would split Cs 5p and Te 5p.", "The remaining notes are on the crystal's structure and ground state.", "r²SCAN+rVV10 puts Cu's and Ag's filled d levels too high, so such a compound's gap is typically 0.6 to 1.1 eV too narrow, and can close."], "structure": {"cell": {"a": 4.317, "b": 15.162, "c": 14.371}, "sites": [["Cs", "4c", 0, 0.0964, 0.25], ["La", "8f", 0, 0.3528, 0.0654], ["Cu", "4c", 0, 0.8238, 0.25], ["Te", "4a", 0, 0, 0], ["S", "4c", 0, 0.4058, 0.25], ["S", "8f", 0, 0.2606, 0.6137]], "relaxed_in": "r²SCAN+rVV10", "starting_structure": "a calculated one from the Open Quantum Materials Database"}, "values": {"filled_shells": {"Cs 5p": {"electrons_per_atom": 6.0, "centre_eV": -8.04, "lower_mark_eV": -8.3, "upper_mark_eV": -7.8}, "La 5d": {"electrons_per_atom": 1.9, "centre_eV": null, "lower_mark_eV": null, "upper_mark_eV": -1.0}, "La 4f": {"electrons_per_atom": 0.2, "centre_eV": -1.45, "lower_mark_eV": -3.7, "upper_mark_eV": -0.3}, "Cu 3d": {"electrons_per_atom": 9.7, "centre_eV": -1.42, "lower_mark_eV": -3.0, "upper_mark_eV": -0.4}, "Te 5s": {"electrons_per_atom": 1.7, "centre_eV": -10.03, "lower_mark_eV": -10.2, "upper_mark_eV": -9.7}, "Te 5p": {"electrons_per_atom": 4.7, "centre_eV": -1.53, "lower_mark_eV": -2.8, "upper_mark_eV": -0.8}, "S 3p": {"electrons_per_atom": 4.8, "centre_eV": -2.53, "lower_mark_eV": -3.9, "upper_mark_eV": -0.7}}, "shares_within_0.3_eV_of_the_valence_band_top_percent": {"Cu 3d": 48, "S 3p": 41, "La 4f": 3, "Te 5p": 3, "La 5d": 2, "the rest": 3}, "shares_within_0.3_eV_of_the_conduction_band_bottom_percent": {"La 5d": 68, "La 4f": 11, "S 3p": 9, "Te 5p": 1, "Cu 3d": 1, "the rest": 10}, "shares_of_the_highest_filled_state_percent": {"Cu 3d": 45, "S 3p": 44, "Te 5p": 3, "La 4f": 3, "La 5d": 1, "the rest": 3}, "shares_of_the_lowest_empty_state_percent": {"La 5d": 70, "S 3p": 8, "La 4f": 7, "Cu 3d": 1, "Te 5s": 1, "the rest": 13}}, "ground_state": {"method": "r²SCAN+rVV10", "program": "our DFT code", "energy_above_hull_meV_per_atom": 12, "magnetic_order": "none"}, "notes_on_the_results": {"notes": ["Part of La 5d lies far down, among the s bands, which pull its lower mark down to −11.2 eV, and can pull its centre too, which comes out at −3.29 eV, so neither is given as a value.", "The highest energy at which Cs 5p holds most of the states is −7.82 eV, and the next band begins 3.20 eV above that."]}, "run_times": {"this_property": ["Our DFT code, r²SCAN+rVV10 single point with density of states (16 atoms, 108 k-points, 784-point k-mesh for the density of states): 66 s on 16 vCPUs (Intel Xeon)."]}}